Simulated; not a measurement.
{"formula": "KMn3FeO8", "space_group": "Cm", "property": "magnetic ground state among collinear orders", "method": {"name": "r²SCAN+U (U = 1.7 eV on Mn and 2.5 eV on Fe)", "program": "dft", "known_error": "On oxides and halides with a U in our tests, it told rightly whether a magnet has a net moment or is an antiferromagnet in 158 of 184, missed measured ordered moments by 0.3 μB on average, and gave an order to 10 of 11 that really have none. Its competing phases and elements may have used any of our builds. Put on one zero, their energies agreed within 0.13 meV per atom in nine of ten, but about one magnetic run in fifty ended in another state."}, "notes": ["The moments are spins alone, and a site's is that within a sphere whose radius is about 0.4 of its atom's shortest bond.", "A label such as Mn1 counts that element's sites, in the structure's order.", "In our tests on oxides, the gap in r²SCAN with a U missed measured ones by 0.5 eV on average, and was about as often too wide as too narrow."], "caution": "Some of these results are doubtful; see the notes after them.", "values": {"magnetic_order": "antiferromagnetic", "kind_of_order_is_decided_in_this_method": true, "net_moment_μB_per_formula_unit": 0.0, "site_moments_μB": {"Mn1": [2.56, -2.56], "Mn2": [2.59, -2.59], "Mn3": [2.49, -2.49], "Fe": [3.92, -3.92], "O1": [0.16, -0.16], "O2": [0.22, -0.22], "O4": [0.07, -0.07], "O5": [0.07, -0.07], "O6": [0.06, -0.06], "O7": [0.13, -0.13]}, "list_of_orders": [{"order": "the ground state's order (spins opposed in none of the Mn1–Mn1 pairs at 2.91 Å, none of the Mn1–Mn3 pairs at 2.91 Å, all of the Fe–Mn2 pairs at 2.97 Å, all of the Mn1–Mn2 pairs at 3.43 Å and all of the Mn2–Mn3 pairs at 3.44 Å)", "energy_meV_per_magnetic_atom": -38}, {"order": "spins opposed in none of the Mn1–Mn1 pairs at 2.91 Å, all of the Mn1–Mn3 pairs at 2.91 Å, all of the Fe–Mn2 pairs at 2.97 Å, all of the Mn1–Mn2 pairs at 3.43 Å and all of the Mn2–Mn3 pairs at 3.44 Å", "energy_meV_per_magnetic_atom": -35}, {"order": "spins opposed in none of the Mn1–Mn1 pairs at 2.91 Å, none of the Mn1–Mn3 pairs at 2.91 Å, all of the Fe–Mn2 pairs at 2.97 Å, none of the Mn1–Mn2 pairs at 3.43 Å and all of the Mn2–Mn3 pairs at 3.44 Å", "energy_meV_per_magnetic_atom": -33}, {"order": "Fe opposed to Mn (spins opposed in none of the Mn1–Mn1 pairs at 2.91 Å, none of the Mn1–Mn3 pairs at 2.91 Å, all of the Fe–Mn2 pairs at 2.97 Å, none of the Mn1–Mn2 pairs at 3.43 Å and none of the Mn2–Mn3 pairs at 3.44 Å)", "energy_meV_per_magnetic_atom": -32}, {"order": "spins opposed in all of the Mn1–Mn1 pairs at 2.91 Å, half of the Mn1–Mn3 pairs at 2.91 Å, half of the Fe–Mn2 pairs at 2.97 Å, half of the Mn1–Mn2 pairs at 3.43 Å and half of the Mn2–Mn3 pairs at 3.44 Å", "energy_meV_per_magnetic_atom": -9.8}, {"order": "parallel spins", "energy_meV_per_magnetic_atom": 0}]}, "structure": {"cell": {"a": 13.709, "b": 2.905, "c": 9.698, "beta": 133.51}, "sites": [["K", "2a", 0, 0, 0], ["Mn", "2a", 0.1493, 0, 0.4765], ["Mn", "2a", 0.3378, 0, 0.1843], ["Mn", "2a", 0.8543, 0, 0.5216], ["Fe", "2a", 0.6638, 0, 0.8151], ["O", "2a", 0.035, 0, 0.7181], ["O", "2a", 0.3049, 0, 0.9626], ["O", "2a", 0.3503, 0, 0.3947], ["O", "2a", 0.3398, 0, 0.6397], ["O", "2a", 0.6579, 0, 0.3522], ["O", "2a", 0.6588, 0, 0.6078], ["O", "2a", 0.7141, 0, 0.0741], ["O", "2a", 0.9614, 0, 0.2897]], "relaxed_in": "r²SCAN+U (U = 1.7 eV on Mn and 2.5 eV on Fe)", "starting_structure": "a guess, made by putting other elements into another crystal's structure, and relaxing or resizing it with learned potentials"}, "ground_state": {"method": "r²SCAN+U", "program": "dft", "energy_above_hull_meV_per_atom": 0}, "notes_on_the_results": {"notes": ["By their coarse meshes of k-points, the list's energies can be several meV off.", "Spins are parallel out to 2.92 Å, and opposed in all of the Fe–Mn2 pairs at 2.98 Å and in all of the Fe–Mn3 pairs at 3.40 Å. The spins form alternating (001) layers, 2.2 to 2.6 Å apart.", "This is the lowest state found from 37 collinear starts. The list's distances and energies, per Mn or Fe atom, are from rougher runs with fewer k-points, on the structure relaxed from parallel spins. With the two compared states relaxed and with the full k-points, this state lies 43 meV per Mn or Fe atom below parallel spins. The list leaves out further states, from −31 up."]}}